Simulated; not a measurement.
{"formula": "K6RaBr8", "space_group": "Fm-3m", "property": "relaxed structure and formation energy", "method": {"name": "r²SCAN+rVV10", "program": "dft", "known_error": "On compounds with a large volume per atom in our tests, it missed measured formation enthalpies by 0.06 eV per atom and volumes by 1.7% on average."}, "notes": ["A learned potential took the relaxation's first steps, and DFT finished it. No distortion of lower symmetry was looked for, except any that an order of spins or orbitals brings, so the crystal may be unstable against one.", "The values with spin–orbit coupling rest on a further run, with no atom moved. All the others leave it out.", "The hull is built from a list of measured and predicted phases of these elements, in the same method. Most of those were relaxed by a learned potential and then loosely by DFT, which in a few left the potential's cell as it was.", "A label such as Br1 counts that element's sites, in the structure's order.", "The formation energy is relative to bcc K, bcc Ra and solid Br₂.", "Our list of phases has no other structure of this formula, so none was compared.", "Nearly all the compounds of Ra from which the hull is built are copies of like elements' compounds, so a missing competing phase is likelier than usual.", "Radium has no stable isotope, so this crystal is radioactive.", "The gap of a halide in r²SCAN+rVV10 is typically 25 to 35% too narrow, by our tests.", "With spin–orbit coupling a gap in r²SCAN+rVV10 is usually too narrow, so it needn't be nearer the real one than the gap without."], "structure": {"cell": {"a": 13.184}, "sites": [["K", "24d", 0, 0.25, 0.25], ["Ra", "4a", 0, 0, 0], ["Br", "8c", 0.25, 0.25, 0.25], ["Br", "24e", 0.2471, 0, 0]], "relaxed_in": "r²SCAN+rVV10", "before_relaxation": {"source": "a guess, made by putting other elements into another crystal's structure, with its cell estimated from like compounds, by learned potentials and a fit to DFT's volumes", "space_group": "Fm-3m", "cell": {"a": 13.346}, "sites": [["K", "24d", 0, 0.25, 0.25], ["Ra", "4a", 0, 0, 0], ["Br", "8c", 0.25, 0.25, 0.25], ["Br", "24e", 0.247, 0, 0]]}}, "values": {"formation_energy_eV_per_atom": -2.034, "energy_above_hull_meV_per_atom": 52, "cohesive_energy_eV_per_atom": 3.3, "band_gap_eV": 5.0, "gap_is_direct": true, "least_direct_gap_eV": 5.0, "density_g_per_cm3": 3.19, "volume_Å3_per_atom": 38.2, "magnetic_order": "none", "formation_energy_with_spin_orbit_eV_per_atom": -2.031, "band_gap_with_spin_orbit_eV": 4.84, "least_direct_gap_with_spin_orbit_eV": 4.84, "dimensions_of_bonding": 3, "is_polar": false, "nearest_neighbours_Å": {"Ra–Br": 3.26, "K–Br": 3.3}, "neighbours": {"K": "6 Br at 3.30 Å [KBr₆ octahedron]", "Ra": "6 Br at 3.26 Å [RaBr₆ octahedron]", "Br1": "6 K at 3.30 Å", "Br2": "1 Ra at 3.26 Å and 4 K at 3.30 Å"}, "lowest_mixture_of_other_formulas": [{"formula": "KBr", "space_group": "Fm-3m", "share_of_atoms": 0.8, "formation_energy_eV_per_atom": -1.979, "structure_is_from": "the Materials Project"}, {"formula": "RaBr2", "space_group": "Pnma", "share_of_atoms": 0.2, "formation_energy_eV_per_atom": -2.511, "structure_is_by_analogy": true}], "energy_above_that_mixture_meV_per_atom": 52}, "notes_on_the_results": {"notes": ["The relaxed crystal is itself among the listed phases, one built by analogy with a form of K₆BaBr₈.", "No moments survive from a start with parallel spins.", "The band gap is direct, at Γ. The valence bands are as high at a point near k = (0.4, 0.4, 0), to within 0.01 eV. Here k is in the reciprocal axes of the conventional cell."]}, "run_times": {"relaxation_and_ground_state": ["The learned potential PET-MAD, first guess at the structure, which DFT may not use (15 atoms): 14 s on 4 vCPUs (AMD EPYC).", "r²SCAN+rVV10 single point, 2 runs (15 atoms, 16 k-points): 47 s and 67 s (spin-polarised) on 4 vCPUs (Intel Xeon).", "r²SCAN+rVV10 relaxation (15 atoms, 16 k-points, 5 steps): 96 s on 4 vCPUs (Intel Xeon).", "r²SCAN+rVV10 relaxation (15 atoms, 4×4×4 k-mesh, 2 steps): 26 s on 16 vCPUs (AMD EPYC).", "r²SCAN+rVV10 single point with band energies (15 atoms, 16 k-points, bands at 23 k-points): 15 s on 16 vCPUs (Intel Xeon).", "r²SCAN+rVV10 single point with band energies (15 atoms, 16 k-points, bands at 9 k-points): 52 s on 4 vCPUs (Intel Xeon).", "r²SCAN+rVV10+SOC single point with band energies, 2 runs (15 atoms, 16 k-points): 83 s (bands at 7 k-points) and 2.1 min (with a search for the band edges over many further k-points) on 16 vCPUs.", "Together these used 85 vCPU-minutes."]}}